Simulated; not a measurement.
{"property": "binding energies and charge levels of a defect pair", "host": "monoclinic HfO₂", "formula": "HfO2", "space_group": "P2_1/c", "defect": "In on a site of Hf next to Mg on a site of Hf", "symbol": "In_Hf–Mg_Hf", "method": "The defects' values and the gaps are calculated by DFT, and not measured. The main ones are the hybrid HSE06's, with PBE0's and r²SCAN's beside them where those were obtained. The program is the DFT code (and for some runs version 0.2.0), a plane-wave PAW code, at 420 eV, with one mean-value k-point in each supercell. In every functional the cell is held at r²SCAN's lattice, and the host's sites and the distances between them are r²SCAN's. At each charge r²SCAN relaxed many starts in the small cell (sites, bonds made or broken, spins and random moves), and the best of those in the main cell. HSE06 then relaxed the best few at the charges that might be stable, with further starts where a carrier might settle on one atom. PBE0, whose gap is wider, relaxed HSE06's lowest states again. Charged cells have Kumagai and Oba's correction (Phys. Rev. B 89, 195205), by our own code, with the static permittivity. Band edges are the perfect crystal's in the same functional, a hybrid's from a coarse mesh plus r²SCAN's change to a fine one, and they aren't shifted to the measured gap. As a check of the size, r²SCAN's lowest structures were relaxed again in the large cell. There is no spin–orbit coupling, dispersion term or vibrational energy. Each run's spin is collinear and fixed. Open shells with no net spin were tried only on dangling bonds in a covalent crystal, or where some moments had turned over by themselves. Holes on separate anions were mostly tried only with parallel spins, so their net spin is undecided.", "known_error": "Against 60 measured levels of pairs, most of them in Si and none a deep one in an oxide, this method's HSE06 missed by 0.09 eV on average and by at most 0.42, so close levels or spins may be in the wrong order, and 14 of the 60 came out metastable or at or beyond a band's edge. Against 18 measured binding energies HSE06 missed by 0.21 eV on average and by at most 0.74, nearly always binding too strongly. Other functionals' values weren't checked against measurements. Levels in wide-gap oxides and nitrides are probably less sure, since they move with the share of exact exchange. The large cell moved about 95% of r²SCAN's levels and bindings by 0.09 eV or less, though it tends to move a layered host's further. Searching 61 defects again, with three times the random moves, found a lower state in HSE06 for 5 of them, by 0.2 to 0.5 eV, and at 7 of 183 stable charges.", "definitions": "The two parts are nearest neighbours of their kinds of site, and an interstitial lies beside its partner or on an atom beside it. A binding energy is the separate parts' energy less the pair's, so it's positive where they attract. At a fixed charge the parts share it in the cheapest way that their counted states allow, which may leave a hole (h⁺) or an electron (e⁻) to the crystal. At a given Fermi level each has its own stable charge, and electrons come and go at that level. A neutral defect is the lowest of its neutral state and its charged ones with their carriers given to the crystal, at the band's edge or self-trapped. Each charge has the lowest sites, shape and spin that were found for it, so a level may join states on unlike sites. Levels are thermodynamic. Stable charges, structures and unlabelled values are HSE06's. A level at or just beyond an edge is of a localised state, and may lie inside the real gap, above all where HSE06's is too narrow. Another functional's values are for the same charges, from its own valence band, and may lie outside its own gap. They're left out where no such state was obtained in it, or its lowest isn't counted. A state isn't counted if a carrier has over 30% of its weight spread on the far half of the atoms, so shallow, hydrogen-like levels are missing, and such a donor or acceptor shows as charged across the gap. Nor is one in which the host breaks down at an extreme charge, by joining its anions with more holes than the parts bring or by further atoms leaving their sites, though most that have a milder charge's shape do count, as do most pairs with v_O at +2. Such states weren't searched in full. A state's energy is its cell's less the perfect cell's, with its electrons exchanged at the valence band's top and no reservoir for its atoms. Its nearest atoms are in Å from its middle. An atom's moment is the spin in its share of the cell, which can be a neighbour's dangling bond's. A small v is a vacancy.", "notes_with_values_in_HSE06_unless_they_name_another_method": ["Some of these results are doubtful; see the notes after them."], "band_gap_eV": {"HSE06": 5.69, "PBE0": 6.45, "r2SCAN": 4.59}, "binding_energies": {"at_fixed_charge": [{"reaction": "In_Hf(+1) + Mg_Hf(+1) → In_Hf–Mg_Hf(+2)", "doubt": "Undecided, since in HSE06 it would move by -0.8 eV with the rearranged states that aren't counted.", "binding_eV": {"HSE06": 0.69, "PBE0": 0.7}}, {"reaction": "In_Hf(0) + Mg_Hf(+1) → In_Hf–Mg_Hf(+1)", "doubt": "Undecided, since in HSE06 it would move by -0.4 eV with the rearranged states that aren't counted.", "binding_eV": {"HSE06": 0.78, "PBE0": 0.78}}, {"reaction": "In_Hf(-1) + Mg_Hf(+1) → In_Hf–Mg_Hf(0)", "binding_eV": {"HSE06": 0.91, "PBE0": 0.91}}, {"reaction": "In_Hf(-1) + Mg_Hf(0) → In_Hf–Mg_Hf(-1)", "binding_eV": {"HSE06": 0.52, "PBE0": 0.53, "r2SCAN": 0.49, "r2SCAN_in_the_large_cell": 0.48}}, {"reaction": "In_Hf(-1) + Mg_Hf(-2) → In_Hf–Mg_Hf(-3)", "binding_eV": {"HSE06": -0.33, "PBE0": -0.33, "r2SCAN": -0.32, "r2SCAN_in_the_large_cell": -0.33}}], "by_fermi_level_in_HSE06": [{"fermi_level": "the host's own trapped hole's", "reaction": "In_Hf(+1) + Mg_Hf(+2) + e⁻ → In_Hf–Mg_Hf(+2)", "doubt": "Undecided, since in HSE06 it would move by -1.6 eV with the rearranged states that aren't counted.", "binding_eV": {"HSE06": 0.64}}, {"fermi_level": "mid-gap", "reaction": "In_Hf(-1) + Mg_Hf(-2) → In_Hf–Mg_Hf(-3)", "binding_eV": {"HSE06": -0.33}}, {"fermi_level": "the conduction band's bottom", "reaction": "In_Hf(-1) + Mg_Hf(-2) → In_Hf–Mg_Hf(-3)", "binding_eV": {"HSE06": -0.33}}], "between_neutral_defects_in_HSE06": {"binding_eV": {"HSE06": 0.95}, "with_their_carriers_in_the_crystal": []}, "further_apart_in_r2SCAN": {"charge": -3, "about": "Some pairings beyond nearest neighbours, on the nearest pair's kinds of site, each relaxed once at its spin, with no search. A negative energy means that it's bound more strongly.", "pairings": [{"sites_apart_Å": 4.54, "energy_above_the_nearest_pair_eV": {"r2SCAN": -0.07}}]}}, "stable_charges_in_HSE06": [2, 1, 0, -1, -3], "charge_transition_levels": [{"transition": "(+2/+1)", "above_valence_band_eV": {"HSE06": 0.27, "PBE0": 0.65}, "below_conduction_band_in_HSE06_eV": 5.42}, {"transition": "(+1/0)", "above_valence_band_eV": {"HSE06": 0.44, "PBE0": 0.82}, "below_conduction_band_in_HSE06_eV": 5.25}, {"transition": "(0/-1)", "above_valence_band_eV": {"HSE06": 1.0, "PBE0": 1.37, "r2SCAN": 0.36, "r2SCAN_in_the_large_cell": 0.35}, "below_conduction_band_in_HSE06_eV": 4.69}, {"transition": "(-1/-3)", "above_valence_band_eV": {"HSE06": 1.75, "PBE0": 2.13, "r2SCAN": 0.88, "r2SCAN_in_the_large_cell": 0.89}, "below_conduction_band_in_HSE06_eV": 3.94}], "levels_of_metastable_charges_between": [{"transition": "(-1/-2)", "above_valence_band_eV": {"HSE06": 2.17, "r2SCAN": 1.15}, "below_conduction_band_in_HSE06_eV": 3.52}, {"transition": "(-2/-3)", "above_valence_band_eV": {"HSE06": 1.32, "r2SCAN": 0.61}, "below_conduction_band_in_HSE06_eV": 4.36}], "parts_alone": {"In_Hf": {"stable_charges_in_HSE06": [1, 0, -1], "charge_transition_levels": [{"transition": "(+1/0)", "above_valence_band_eV": {"HSE06": 0.35, "PBE0": 0.73}, "below_conduction_band_in_HSE06_eV": 5.34}, {"transition": "(0/-1)", "above_valence_band_eV": {"HSE06": 0.57, "PBE0": 0.95, "r2SCAN": 0.09, "r2SCAN_in_the_large_cell": 0.07}, "below_conduction_band_in_HSE06_eV": 5.11}]}, "Mg_Hf": {"stable_charges_in_HSE06": [2, 1, 0, -2], "charge_transition_levels": [{"transition": "(+2/+1)", "above_valence_band_eV": {"HSE06": 0.16, "PBE0": 0.54}, "below_conduction_band_in_HSE06_eV": 5.53}, {"transition": "(+1/0)", "above_valence_band_eV": {"HSE06": 0.61, "PBE0": 0.99}, "below_conduction_band_in_HSE06_eV": 5.08}, {"transition": "(0/-2)", "above_valence_band_eV": {"HSE06": 1.32, "PBE0": 1.7, "r2SCAN": 0.48, "r2SCAN_in_the_large_cell": 0.48}, "below_conduction_band_in_HSE06_eV": 4.37}], "levels_of_metastable_charges_between": [{"transition": "(0/-1)", "above_valence_band_eV": {"HSE06": 1.61, "PBE0": 1.99, "r2SCAN": 0.58, "r2SCAN_in_the_large_cell": 0.6}, "below_conduction_band_in_HSE06_eV": 4.08}, {"transition": "(-1/-2)", "above_valence_band_eV": {"HSE06": 1.03, "PBE0": 1.42, "r2SCAN": 0.37, "r2SCAN_in_the_large_cell": 0.36}, "below_conduction_band_in_HSE06_eV": 4.66}]}}, "states": [{"method": "HSE06", "charge": 2, "stable_for_fermi_levels_eV": [0.0, 0.27], "net_spin_μB": 3, "structure": "One In lies on a 7-fold site of Hf, with 6 O at 2.08 to 2.29 Å. One Mg lies 0.39 Å from a 7-fold site of Hf, with 7 O at 1.99 to 2.53 Å. Those two atoms are 3.62 Å apart. Of the host's other atoms, these have drawn together: O–O from 2.79 to 1.31 Å. Its largest moments, in μB, are 0.86 on O, 0.84 on O, 0.45 on O and 0.42 on O.", "energy_eV": {"HSE06": 23932.122}, "of_which_Kumagai_Oba_correction_eV": -0.271, "nearest_atoms": ["In 0.33 -1.23 -1.28", "Mg -0.33 1.23 1.28", "O -0.70 2.60 -0.11", "O -1.11 2.64 2.56", "O 2.20 -2.04 -0.86", "O -1.05 0.01 -0.24", "O -0.27 -2.62 -2.72", "O -1.51 -0.06 2.45", "O 1.60 2.13 1.74", "O -0.67 -2.71 -0.01", "O 1.64 0.45 -1.82", "O 1.11 -0.46 1.62", "O -0.67 -0.02 -2.95", "O 1.10 -0.09 2.89"], "next_state_found": {"method": "HSE06", "higher_by_eV": {"HSE06": 0.06}, "net_spin_μB": 3, "structure": "One In lies on a 7-fold site of Hf, with 6 O at 2.09 to 2.24 Å. One Mg lies 0.40 Å from a 7-fold site of Hf, with 7 O at 1.99 to 2.53 Å. Those two atoms are 3.58 Å apart. Of the host's other atoms, these have drawn together: O–O from 2.79 to 1.31 Å. Its largest moments, in μB, are 0.86 on O, 0.78 on O, 0.45 on O and 0.43 on O."}}, {"method": "HSE06", "charge": 1, "stable_for_fermi_levels_eV": [0.27, 0.44], "net_spin_μB": 2, "structure": "One In lies on a 7-fold site of Hf, with 6 O at 2.09 to 2.31 Å. One Mg lies 0.39 Å from a 7-fold site of Hf, with 7 O at 1.98 to 2.53 Å. Those two atoms are 3.61 Å apart. Of the host's other atoms, these have drawn together: O–O from 2.79 to 1.32 Å. Its largest moments, in μB, are 0.86 on O, 0.44 on O and 0.43 on O.", "energy_eV": {"HSE06": 23932.388}, "of_which_Kumagai_Oba_correction_eV": -0.202, "nearest_atoms": ["In 0.37 -1.20 -1.30", "Mg -0.37 1.20 1.30", "O -0.75 2.57 -0.08", "O -1.16 2.61 2.58", "O -1.09 -0.03 -0.21", "O 1.56 0.40 -1.91", "O 2.15 -2.16 -0.78", "O -0.30 -2.64 -2.69", "O -1.56 -0.09 2.48", "O 1.56 2.09 1.75", "O 1.05 -0.50 1.66", "O -0.70 -2.73 0.00", "O -0.79 -0.04 -2.94", "O 1.06 -0.13 2.92"]}, {"method": "HSE06", "charge": 0, "stable_for_fermi_levels_eV": [0.44, 1.0], "net_spin_μB": 1, "structure": "One O lies between the sites, with 1 O at 1.31 Å, 1 Mg at 2.28 Å and 1 Hf at 2.34 Å. One In lies on a 7-fold site of Hf, with 6 O at 2.09 to 2.31 Å. One Mg lies 0.32 Å from a 7-fold site of Hf, with 7 O at 1.98 to 2.48 Å. A 3-fold site of O is empty, 1.01 Å from the O, 2.24 Å from the In and 2.31 Å from the Mg. Its largest moments, in μB, are 0.45 on O and 0.41 on O.", "energy_eV": {"HSE06": 23932.823}, "of_which_Kumagai_Oba_correction_eV": 0, "nearest_atoms": ["O 0.46 -0.33 1.09", "In -0.23 -0.96 -1.89", "Mg -0.79 1.54 0.72", "O 0.46 0.12 2.33", "O -1.33 2.83 -0.68", "O 1.10 2.30 1.12", "O -1.74 2.86 2.00", "O 0.97 0.65 -2.50", "O 1.56 -1.92 -1.38", "O -0.89 -2.41 -3.28", "O -1.65 0.23 -0.79", "Hf 2.44 -1.38 0.41", "O -1.28 -2.48 -0.59", "O -2.14 0.16 1.89", "O -1.38 0.19 -3.52", "O 1.11 -2.80 1.10", "O 3.02 0.14 1.76", "Hf -1.19 -0.97 3.45", "O 3.35 0.21 -0.83"], "next_state_found": {"method": "HSE06", "higher_by_eV": {"HSE06": 0.14}, "net_spin_μB": 1, "structure": "One O lies between the sites, with 1 O at 1.30 Å, 1 Mg at 2.08 Å and 1 Hf at 2.79 Å. One Mg lies 0.39 Å from a 7-fold site of Hf, with 7 O at 2.04 to 2.29 Å. One In lies on a 7-fold site of Hf, with 7 O at 2.10 to 2.55 Å. A 3-fold site of O is empty, 1.17 Å from the O, 2.35 Å from the Mg and 4.60 Å from the In. Its largest moments, in μB, are 0.50 on O and 0.43 on O."}}, {"method": "HSE06", "charge": -1, "stable_for_fermi_levels_eV": [1.0, 1.75], "net_spin_μB": 0, "structure": "One In lies on a 7-fold site of Hf, with 6 O at 2.08 to 2.31 Å. One Mg lies on a 7-fold site of Hf, with 7 O at 2.03 to 2.30 Å. Those two atoms are 3.60 Å apart. Of the host's other atoms, these have drawn together: O–O from 2.79 to 1.46 Å.", "energy_eV": {"HSE06": 23933.819}, "of_which_Kumagai_Oba_correction_eV": 0.385, "nearest_atoms": ["In 0.23 -1.21 -1.31", "Mg -0.23 1.21 1.31", "O -0.84 2.54 -0.10", "O 0.96 -0.46 1.51", "O 1.58 2.14 1.69", "O 2.00 -2.17 -0.81", "O 1.43 0.40 -1.93", "O -0.43 -2.66 -2.71", "O -1.27 2.58 2.57", "O -1.24 -0.06 -0.27", "O -0.83 -2.76 -0.02", "O -1.72 -0.12 2.43", "O 0.89 -0.04 2.90", "O -0.91 -0.07 -2.97"], "next_state_found": {"method": "HSE06", "higher_by_eV": {"HSE06": 0.32}, "net_spin_μB": 0, "structure": "One Mg lies on a 7-fold site of Hf, with 7 O at 2.04 to 2.36 Å. One In lies on a 7-fold site of Hf, with 7 O at 2.12 to 2.29 Å. Those two atoms are 3.54 Å apart. Of the host's other atoms, these have drawn together: O–O from 2.79 to 1.46 Å. Of the host's other atoms, these have drawn apart: Hf–O from 2.14 to 2.94 Å."}}, {"method": "HSE06", "charge": -2, "stable_for_fermi_levels_eV": null, "net_spin_μB": 1, "structure": "One In lies on a 7-fold site of Hf, with 7 O at 2.11 to 2.38 Å. One Mg lies on a 7-fold site of Hf, with 7 O at 2.02 to 2.49 Å. Those two atoms are 3.61 Å apart. Its largest moments, in μB, are 0.89 on O.", "energy_eV": {"HSE06": 23935.987}, "of_which_Kumagai_Oba_correction_eV": 0.951}, {"method": "HSE06", "charge": -3, "stable_for_fermi_levels_eV": [1.75, 5.69], "net_spin_μB": 0, "structure": "One Mg lies on a 7-fold site of Hf, with 7 O at 2.02 to 2.54 Å. One In lies on a 7-fold site of Hf, with 7 O at 2.09 to 2.42 Å. Those two atoms are 3.92 Å apart.", "energy_eV": {"HSE06": 23937.312}, "of_which_Kumagai_Oba_correction_eV": 1.703, "nearest_atoms": ["Mg -0.18 1.44 1.32", "In 0.18 -1.44 -1.32", "O 1.52 0.40 1.57", "O 0.89 3.02 0.52", "O 2.00 -0.43 -1.06", "O -0.97 0.11 -0.16", "O 1.33 -3.07 -2.10", "O 0.50 2.16 3.21", "O -0.50 -0.02 -2.82", "O 0.95 -2.20 0.61", "O -1.44 -2.65 -0.34", "O -1.87 2.63 2.27", "O -1.38 -0.10 2.49", "O -1.02 -2.60 -3.06", "O -1.50 2.65 -0.49"], "next_state_found": {"method": "HSE06", "higher_by_eV": {"HSE06": 0.08}, "net_spin_μB": 0, "structure": "One In lies on a 7-fold site of Hf, with 7 O at 2.07 to 2.47 Å. One Mg lies on a 7-fold site of Hf, with 7 O at 2.00 to 2.60 Å. Those two atoms are 3.78 Å apart."}}, {"method": "HSE06", "charge": -5, "stable_for_fermi_levels_eV": null, "net_spin_μB": 0, "structure": "One In lies on a 7-fold site of Hf, with 7 O at 2.22 to 2.68 Å. One Mg lies on a 7-fold site of Hf, with 6 O at 2.00 to 2.30 Å. Those two atoms are 3.95 Å apart.", "energy_eV": {"HSE06": 23949.79}, "of_which_Kumagai_Oba_correction_eV": 3.676}], "search": {"charges_tried": [-5, -4, -3, -2, -1, 0, 1, 2], "r2SCAN_relaxations_in_the_small_cell": 467, "r2SCAN_relaxations_in_the_main_cell": 51, "HSE06_relaxations": 41}, "host_crystal": {"lattice": "relaxed in r²SCAN", "primitive_cell_Å": ["5.1140 0.0000 -0.0063", "0.0000 5.1815 0.0000", "-0.8642 0.0000 5.2243"], "atoms_Å": ["Hf 0.8923 0.2168 1.5230", "Hf 3.3574 4.9648 3.6950", "Hf 3.7896 2.8075 1.0828", "Hf 0.4602 2.3740 4.1351", "O -0.1845 3.8465 2.7241", "O 4.4343 1.3350 2.4938", "O 4.0022 1.2557 5.1060", "O 0.2476 3.9258 0.1120", "O 1.6318 0.8613 3.4243", "O 2.6180 4.3202 1.7937", "O 2.1859 3.4521 4.4058", "O 2.0639 1.7294 0.8121"], "static_permittivity_in_r2SCAN_xx_yy_zz": [19.8, 18.3, 15.0], "supercells": {"small": {"atoms": 96, "nearest_image_Å": 10.6}, "main": {"atoms": 144, "nearest_image_Å": 12.4, "matrix": [[-1, 2, -1], [1, 2, 1], [2, -1, -1]], "k_point": [0.23, -0.23, -0.208]}, "large": {"atoms": 288, "nearest_image_Å": 15.9}}}, "notes_on_the_results": {"notes_with_values_in_HSE06_unless_they_name_another_method": ["In_Hf–Mg_Hf(+2) has more bonds between the host's anions than at -3, so its further holes may be held by the rearranged host as much as by the defect.", "In_Hf–Mg_Hf(+1) has more bonds between the host's anions than at -3, so its further holes may be held by the rearranged host as much as by the defect.", "In_Hf–Mg_Hf(0) has more of the host's atoms off their sites than at -3, so its further carriers may be held by the rearranged host as much as by the defect.", "In_Hf(+1) has a state in which atoms of the host have joined or left their sites to take the further holes, which isn't counted. It would lie under the less positive charges for a Fermi level below 0.79 eV. The state that is given lies 0.66 eV above it.", "In_Hf(+2) has a state in which atoms of the host have joined or left their sites to take the further holes, which isn't counted. It would lie under the less positive charges for a Fermi level below 0.59 eV.", "Mg_Hf(+2) has more bonds between the host's anions than at -2, so its further holes may be held by the rearranged host as much as by the defect.", "Mg_Hf(+1) has more bonds between the host's anions than at -2, so its further holes may be held by the rearranged host as much as by the defect.", "Mg_Hf(+1) has a state in which atoms of the host have joined or left their sites to take the further holes, which isn't counted. It would lie under the less positive charges for a Fermi level below 0.79 eV. The state that is given lies 0.19 eV above it.", "Mg_Hf(+2) has a state in which atoms of the host have joined or left their sites to take the further holes, which isn't counted. It would lie under the less positive charges for a Fermi level below 0.81 eV. The state that is given lies 0.86 eV above it.", "In HSE06 the host traps a hole by itself, 0.10 eV from the band's edge, so a further one that a defect holds no more than 0.05 eV deeper isn't counted."]}, "run_times": ["search of many r²SCAN relaxations, four at a time, in the small cell, 11 runs (96 atoms): 1,734 to 4,864 s each on 16 vCPUs (AMD EPYC).", "r²SCAN relaxation, in the main cell, 53 runs: 75 to 603 s each on 8 vCPUs (AMD EPYC, Intel Xeon).", "HSE06 band edges, in the primitive cell (12 atoms): 17 s on 32 vCPUs (AMD EPYC).", "r²SCAN band edges, in the primitive cell, 2 runs (12 atoms): 8 to 42 s each on 32 vCPUs (AMD EPYC).", "HSE06 relaxation, in the main cell, 42 runs: 7 to 51 s each on one H100.", "r²SCAN relaxation, in the large cell: 94 s on 32 vCPUs (AMD EPYC).", "r²SCAN relaxation, in the large cell, 4 runs: 7 to 14 s each on one H100.", "PBE0 relaxation, in the main cell, 6 runs: 6 to 17 s each on one H100.", "PBE0 band edges, in the primitive cell (12 atoms): 15 s on 32 vCPUs (AMD EPYC)."]}